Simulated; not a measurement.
{"formula": "ZnAu2F8", "space_group": "P2_1/c", "property": "lattice thermal conductivity", "of": {"temperature_K": 300}, "method": {"name": "the phonons' Boltzmann equation with three-phonon, four-phonon and isotope scattering, and wave-like tunnelling between branches, on forces from r²SCAN", "program": "The DFT code, phono3py 4.13 and FourPhonon 1.3, with our own scripts for the force constants", "known_error": "In our test of r²SCAN near 300 K on 7 crystals with such strongly damped phonons, it was typically a factor of 1.4 from the measured value, and mostly too low."}, "notes": ["The conductivity is a mean over directions, for the perfect lattice as it is at 0 K, whether or not that survives to this temperature.", "The force constants were fitted to the forces in 70 randomly displaced supercells, with Born charges found by perturbation theory with r²SCAN.", "The strongest bonds set the cubic forces' share, which says little of a loosely held atom.", "The carriers' medians are weighted by the heat that each mode carries, and that of the free path needn't be the product of the other two. These medians follow whichever modes still carry the heat, so more scattering can raise them.", "The carriers' speed along a direction is only its part that way, and the figures that name no direction are of the mean.", "Branches are counted from the lowest at each wavevector.", "The phonons' mesh has 245 wavevectors, and a listed mode's share of the heat is that of all its equivalent wavevectors together. The modes nearest Γ also stand for the longer waves that the mesh misses, so their shares, and those of the lowest frequencies, depend on the mesh. The four-phonon rates are sampled at random, so the lifetime and share of a mode that is scattered mostly that way can be far off.", "Tunnelling between branches is in the conductivity, and is left out of the shares of the heat and of the medians.", "An element's sites are numbered in the order in which the structure lists them.", "Wavevectors q are in the reciprocal axes of the conventional cell.", "The values leave out spin–orbit coupling.", "The remaining notes are on the crystal's structure and ground state.", "In our tests on compounds of Rh, Ir, Pd, Pt or Au with oxygen or a halogen, the gap in r²SCAN was typically 30 to 50% narrower than HSE06's, which may itself be too wide."], "caution": "Some of these results are doubtful; see the notes after them.", "values": {"conductivity_W_per_m_K": 1.3, "conductivity_by_axis_W_per_m_K": {"a": 1.8, "b": 0.7, "c": 1.4}, "principal_conductivities_W_per_m_K": [0.7, 1.4, 1.9], "isotopically_pure_conductivity_W_per_m_K": 1.3, "conductivity_in_100_nm_grains_W_per_m_K": 1.1, "conductivity_by_axis_within_one_100_nm_grain_W_per_m_K": {"a": 1.5, "b": 0.61, "c": 1.2}, "frequency_below_which_heat_is_carried_in_100_nm_grains_cm-1": {"50%": 38, "90%": 165}, "percent_of_heat_by_the_lowest_three_branches_in_100_nm_grains": 58, "lattice_thermal_diffusivity_mm2_per_s": 0.53, "isochoric_heat_capacity_MJ_per_m3_K": 2.48, "heat_carriers": {"median_free_path_nm": 11, "median_speed_km_per_s": 1.4, "median_lifetime_ps": 7.0, "percent_of_heat_capacity_that_carries_half_the_heat": 1.2}, "heat_carriers_along_the_best_direction": {"median_speed_km_per_s": 1.2, "median_lifetime_ps": 6.0, "percent_of_heat_capacity_that_carries_half_the_heat": 1.0}, "heat_carriers_along_the_worst_direction": {"median_speed_km_per_s": 0.83, "median_lifetime_ps": 7.7, "percent_of_heat_capacity_that_carries_half_the_heat": 0.57}, "frequency_below_which_heat_is_carried_cm-1": {"50%": 32, "90%": 127}, "percent_of_heat_by_frequency_cm-1": {"0 to 25": 35, "25 to 50": 36, "50 to 75": 12, "75 to 100": 4, "100 to 125": 2, "125 to 150": 1, "150 to 175": 1, "175 to 200": 1, "200 to 225": 1, "225 to 250": 1, "over 250": 5}, "percent_of_heat_by_branch": {"1": 20, "2": 29, "3": 14, "4": 6, "5": 4, "6": 3, "7 to 66": 22}, "modes_that_carry_the_most_heat": [{"branch": 2, "at": "q = (0, 0, 1/5)", "equivalent_wavevectors": 2, "frequency_cm-1": 13, "speed_km_per_s": 2.5, "lifetime_ps": 45, "percent_of_heat": 4.1}, {"branch": 2, "at": "q = (1/7, 0, −1/5)", "equivalent_wavevectors": 2, "frequency_cm-1": 17, "speed_km_per_s": 2.0, "lifetime_ps": 38, "percent_of_heat": 3.3}, {"branch": 2, "at": "q = (1/7, 0, 0)", "equivalent_wavevectors": 2, "frequency_cm-1": 19, "speed_km_per_s": 2.2, "lifetime_ps": 30, "percent_of_heat": 3.2}, {"branch": 2, "at": "q = (1/7, 1/7, 0)", "equivalent_wavevectors": 4, "frequency_cm-1": 22, "speed_km_per_s": 2.0, "lifetime_ps": 18, "percent_of_heat": 2.5}, {"branch": 2, "at": "q = (0, 1/7, 1/5)", "equivalent_wavevectors": 4, "frequency_cm-1": 17, "speed_km_per_s": 1.7, "lifetime_ps": 19, "percent_of_heat": 1.9}, {"branch": 2, "at": "q = (0, 1/7, 0)", "equivalent_wavevectors": 2, "frequency_cm-1": 14, "speed_km_per_s": 1.5, "lifetime_ps": 34, "percent_of_heat": 1.7}, {"branch": 1, "at": "q = (0, 0, 1/5)", "equivalent_wavevectors": 2, "frequency_cm-1": 12, "speed_km_per_s": 1.7, "lifetime_ps": 40, "percent_of_heat": 1.7}, {"branch": 2, "at": "q = (1/7, 1/7, −1/5)", "equivalent_wavevectors": 4, "frequency_cm-1": 21, "speed_km_per_s": 1.6, "lifetime_ps": 18, "percent_of_heat": 1.6}], "heat_capacity_weighted_anharmonic_linewidth_percent_of_frequency": 4.6, "cubic_forces_at_classical_thermal_displacements_percent_of_harmonic": 17, "four_phonon_percent_of_heat_carrying_phonons_scattering": 20, "tunnelling_percent_of_conductivity": 24}, "structure": {"cell": {"a": 5.517, "b": 5.509, "c": 10.777, "beta": 109.73}, "sites": [["Zn", "2a", 0, 0, 0], ["Au", "4e", 0.3673, 0.2057, 0.3367], ["F", "4e", 0.0674, 0.1004, 0.1914], ["F", "4e", 0.1657, 0.2052, 0.4561], ["F", "4e", 0.329, 0.6902, 0.5199], ["F", "4e", 0.4357, 0.7006, 0.2783]], "relaxed_in": "r²SCAN", "starting_structure": "a measured one from the Crystallography Open Database"}, "ground_state": {"method": "r²SCAN", "program": "dft", "energy_above_hull_meV_per_atom": 0, "magnetic_order": "none"}, "notes_on_the_results": {"notes": ["The direction of the lowest principal value lies along b.", "The conductivity would be 22% higher without four-phonon scattering, and 1% lower in the relaxation-time approximation.", "Our own correction for the longest sound waves, which phono3py's mesh samples poorly, gives 11% of the conductivity.", "The grains' walls are taken to scatter every phonon. The conductivity in grains includes 0.32 W/(m K) of tunnelling, which was calculated again with the walls' scattering added to the modes' widths. The values by axis within one grain include tunnelling.", "Tunnelling isn't calculated again for the mean values without four-phonon scattering and with one isotope of each element, but is held at 0.32 W/(m K).", "By the fitted force constants, the lowest optical mode at Γ is 33 cm⁻¹, with 70% of its kinetic energy on Au and 30% on F (16% on F4); and the lowest mode of the waves that double the cell, at q = (0, 0, 1/2), is 25 cm⁻¹, moving the atoms mostly along b, with 67% of its kinetic energy on Au and 27% on F. Under 40 cm⁻¹ the fit can be off by tens of cm⁻¹, and can hide a weak instability. A mode can be low because its atoms are heavy, so these shares needn't show which atom is held most loosely.", "At 300 K its phonons are strongly damped. Heat then also shifts their frequencies, which is left out, and can change the value by a third or more.", "A separate calculation of its harmonic spectrum, by frozen waves, found no imaginary mode at its own wavevectors.", "The remaining notes are on the crystal's structure and ground state.", "Learned potentials relaxed some other structures of this formula and put them higher, and DFT didn't calculate them, so one may still be lower."]}, "run_times": {"this_property": ["Drawing of randomly displaced supercells: 2 s on 4 vCPUs (AMD EPYC).", "r²SCAN single point, 24 runs: from 15 s (66 atoms, 2 k-points) to 48 s (88 atoms, 2 k-points) on 4 vCPUs, summing to 11 min.", "r²SCAN single point, 50 runs: from 7 s (88 atoms, 4 k-points) to 40 s (110 atoms, 2×2×2 k-mesh) on 16 vCPUs (AMD EPYC), summing to 14 min.", "r²SCAN DFPT permittivity and Born charges with their ground state (22 atoms, 48 k-points, further k-points of its own for the field's response): 40 s on 16 vCPUs (AMD EPYC).", "phono3py and FourPhonon, phonon Boltzmann transport with three-phonon scattering and randomly sampled four-phonon processes, after a fit of force constants to given forces (22 atoms, 245 three-phonon q-points): 5.6 min on 16 vCPUs (AMD EPYC).", "Together these used 6.1 vCPU-hours."]}}